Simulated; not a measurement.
{"formula": "NaLiHSiB3O8", "space_group": "P2_1/c", "property": "the thermal expansion, the Grüneisen parameter, and the volume and bulk modulus when warm", "method": {"name": "quasi-harmonic phonons, starting from the crystal as relaxed in r²SCAN", "program": "The DFT code; the learned potential PET-OMAD; the learned potential PET-MAD; the learned potential PET-OMat", "settings": {"functional": "PBEsol", "axes": false}, "run_in": "PBEsol", "by_quantity": ["bulk modulus: PBEsol, Reuss's bound at 300 K, on the crystal relaxed again in that", "Grüneisen parameter: PBEsol, quasi-harmonic to first order, at 300 K, on the crystal relaxed again in that", "heat capacity: PBEsol, quasi-harmonic to first order, at constant pressure, with the electrons' part, if any, at 300 K, on the crystal relaxed again in that", "linear thermal expansion: PBEsol, quasi-harmonic to first order, at 300 K, on the crystal relaxed again in that; a mean over directions", "mean linear thermal expansion: PBEsol, quasi-harmonic to first order, on the crystal relaxed again in that; a mean over directions"], "in_general": "Phonons at a few wavevectors are calculated with the crystal pulled and pushed, after relaxing it in the chosen functional. Grüneisen's relation gives the expansion, at the volume of 0 K. Further anharmonicity and magnetic disorder are left out. For 50 simple crystals at 300 K, PBEsol and r²SCAN were typically 5–10% off measurement, and one time in ten a quarter off (Adachi, 2009; Corruccini and Gniewek, 1961; others). The DFT code gives the forces and stresses. Our own scripts take the compliance and the phonons by finite differences, and sum over the modes. Learned potentials, on structures that they relaxed, usually guide the choice of wavevectors and swelling.", "caveats": ["Learned potentials only chose its wavevectors and screened its stability.", "Here the full approximation takes each frequency as a straight line in the strain. In our test on seven cubic crystals, a fifth to a third of its rise over the first-order value came from that simplification.", "This first-order formula was chosen here over the full quasi-harmonic one because it matched measured expansions better, and this crystal may have been among those compared."]}, "caution": "Some of these results are doubtful; see the notes after them.", "values": {"mean_linear_thermal_expansion_at_300_K_by_PBEsol_in_10⁻⁶/K": 13.1, "mean_linear_thermal_expansion_from_300_to_1000_K_by_PBEsol_in_10⁻⁶/K": 16.2, "mean_Grüneisen_parameter_at_300_K_by_PBEsol": 0.87, "thermal_pressure_coefficient_at_300_K_by_PBEsol_in_MPa/K": 1.98, "Reuss_bulk_modulus_at_300_K_by_PBEsol_in_GPa": "48.7 (and 53.9 at 0 K without vibrations)", "heat_capacity_at_constant_pressure_at_300_K_by_PBEsol_in_J/(K·mol_of_atoms)": 14.0, "volume_at_300_K_with_vibrations_by_PBEsol_in_Å³_per_atom": "10.14 (and 9.93 without them)", "mean_linear_thermal_expansion_at_300_K_in_the_full_quasi-harmonic_approximation_by_PBEsol_in_10⁻⁶/K": 14.2, "share_of_the_positive_part_of_the_expansion_at_300_K_that_modes_with_a_negative_Grüneisen_parameter_cancel_by_PBEsol_in_%": 0}, "structure": {"cell": {"a": 6.743, "b": 13.808, "c": 7.671, "beta": 124.17}, "sites": [["Na", "4e", 0.028, 0.0081, 0.2451], ["Li", "4e", 0.4587, 0.1994, 0.1296], ["H", "4e", 0.3108, 0.6146, 0.0522], ["Si", "4e", 0.0429, 0.7477, 0.706], ["B", "4e", 0.233, 0.1514, 0.6864], ["B", "4e", 0.3181, 0.6502, 0.5813], ["B", "4e", 0.464, 0.0055, 0.7155], ["O", "4e", 0.029, 0.1536, 0.7101], ["O", "4e", 0.1239, 0.6581, 0.3581], ["O", "4e", 0.1868, 0.222, 0.5235], ["O", "4e", 0.248, 0.0513, 0.6206], ["O", "4e", 0.2743, 0.7159, 0.7069], ["O", "4e", 0.3184, 0.5467, 0.644], ["O", "4e", 0.4537, 0.1734, 0.8844], ["O", "4e", 0.4679, 0.591, 0.1645]], "relaxed_in": "r²SCAN", "starting_structure": "a measured one from the Crystallography Open Database"}, "notes_on_the_results": {"notes": ["Thermal expansion, quasi-harmonic to first order, in the DFT code with PBEsol, after relaxing the crystal again in that method, to 9.93 Å³ per atom. The phonons are frozen waves at one special wavevector, in a supercell of 120 atoms, with the crystal pulled and pushed by up to 0.8%. The wavevectors were chosen by the learned potentials PET-OMAD and PET-MAD, which give 12.1 and 13.0 × 10⁻⁶/K for the mean coefficient, on structures that the potentials relaxed and DFT didn't. In our tests on smaller cells such a set typically missed a denser one's mean coefficient by 1%, and one time in ten by 4%.", "At 300 K the mean linear coefficient is 13.1 × 10⁻⁶/K. The mean coefficient is 6.7 at 100 K, 10.6 at 200 K, 14.7 at 400 K, 15.7 at 500 K, 16.8 at 700 K and 17.5 at 1000 K, and averages 16.2 from 300 to 1000 K. By 1300 K its mean length has changed by over 1.7%, beyond which this first-order theory isn't trusted. At face value, and if the crystal stays solid, it gives 17.8 at 1300 K. The modes and the stiffness are kept as at 0 K, so a real crystal's coefficient usually rises further when hot.", "At 300 K the coefficient is the mean Grüneisen parameter, 0.87, times the heat capacity, 2.28 J/(K cm³), over three times the bulk modulus, 50.5 GPa by Reuss's bound, all at the volume that zero-point motion gives at 0 K. The first two multiply to the thermal pressure coefficient, by which the pressure rises at fixed volume: 1.98 MPa/K. The full quasi-harmonic approximation, which lets the crystal soften as it swells, gives 14.2 × 10⁻⁶/K, and in insulators tends to overshoot. Here the full approximation takes each frequency as a straight line in the strain. In our test on seven cubic crystals, a fifth to a third of its rise over the first-order value came from that simplification.", "The lowest third of the modes, at 208 cm⁻¹ on average and with 61% of their kinetic energy on O, have a Grüneisen parameter of 1.11, and add 9.2 × 10⁻⁶/K to the mean coefficient. For the middle third (554 cm⁻¹, 58% on O) those are 0.64 and 3.3, and for the highest (1196 cm⁻¹, 41% on O) 0.35 and 0.6. In our test, a finer set of wavevectors typically moved such a parameter by under 0.1, but by up to 0.4, and a frequency by up to 6%. Modes with a negative Grüneisen parameter cancel under 1% of what the rest adds.", "Zero-point motion changes the static crystal's volume by +1.41%, and warming to 300 K by a further +0.72%, which makes 10.14 Å³ per atom. That takes the bulk modulus from the static crystal's 53.9 GPa to 48.7. The heat capacity at 300 K is 13.8 J/(K·mol of atoms) at constant volume, and 14.0 at constant pressure.", "The calculated modes' frequencies follow, in cm⁻¹ at the volume of 0 K, with each one's Grüneisen parameter under an even pressure in brackets. At q = (1/2, 0, 0): 73 (0.27), 77 (4.79), 77 (5.58), 78 (7.40), 80 (1.30), 84 (4.62), 93 (2.69), 96 (0.38), 116 (0.72), 116 (0.19), 126 (−0.08), 128 (0.82), 133 (0.67), 135 (1.10), 144 (1.82), 146 (0.74), 147 (1.08), 152 (0.66), 159 (0.86), 161 (1.36), 161 (2.52), 163 (0.82), 170 (0.45), 170 (0.54), 171 (0.41), 184 (0.57), 184 (1.03), 188 (0.76), 189 (0.25), 192 (0.10), 195 (0.86), 199 (0.61), 211 (1.20), 220 (0.13), 226 (1.06), 227 (0.94), 237 (1.48), 238 (0.91), 245 (0.22), 247 (0.93), 252 (1.05), 260 (0.44), 264 (0.63), 269 (1.42), 276 (0.47), 289 (0.23), 290 (−0.14), 294 (0.28), 296 (0.40), 303 (0.68), 312 (0.30), 322 (0.96), 332 (0.45), 332 (0.41), 335 (0.45), 335 (0.43), 346 (1.20), 349 (0.73), 352 (1.15), 358 (0.55), 361 (0.41), 375 (0.62), 376 (0.86), 380 (0.31), 383 (0.98), 392 (0.59), 392 (0.98), 397 (0.95), 399 (1.06), 411 (0.42), 412 (1.21), 427 (0.57), 429 (0.78), 434 (1.04), 446 (0.17), 451 (0.19), 452 (0.98), 453 (1.02), 476 (0.63), 482 (0.34), 486 (0.88), 486 (0.45), 490 (0.47), 492 (0.63), 493 (0.32), 497 (0.89), 509 (0.78), 511 (0.86), 529 (0.75), 536 (0.83), 565 (0.28), 567 (0.28), 577 (0.68), 579 (0.84), 592 (0.98), 592 (1.11), 605 (0.46), 605 (0.43), 606 (0.23), 607 (0.33), 619 (0.88), 621 (0.91), 628 (0.70), 634 (0.60), 655 (0.28), 656 (0.22), 657 (−0.03), 662 (−0.04), 668 (0.04), 677 (0.01), 710 (0.39), 719 (0.29), 723 (0.49), 730 (0.38), 745 (0.71), 756 (0.54), 771 (1.35), 776 (1.20), 778 (1.31), 780 (1.10), 823 (0.26), 824 (0.25), 842 (0.32), 846 (0.36), 851 (0.31), 856 (0.31), 864 (0.34), 867 (0.36), 872 (0.45), 875 (0.38), 877 (0.39), 879 (0.47), 907 (0.30), 908 (0.29), 910 (0.40), 910 (0.38), 927 (0.38), 928 (0.38), 946 (0.40), 949 (0.42), 962 (0.51), 962 (0.50), 965 (0.45), 966 (0.46), 991 (0.24), 993 (0.26), 1002 (0.31), 1003 (0.34), 1005 (0.29), 1005 (0.32), 1014 (0.29), 1021 (0.26), 1027 (0.27), 1028 (0.38), 1057 (0.34), 1061 (0.35), 1082 (0.31), 1082 (0.38), 1088 (0.35), 1111 (0.35), 1119 (0.38), 1126 (0.32), 1131 (0.32), 1135 (0.37), 1145 (0.42), 1154 (0.42), 1155 (0.42), 1174 (0.40), 1317 (0.28), 1321 (0.28), 1326 (0.30), 1344 (0.29), 1388 (0.12), 1396 (0.13), 1435 (0.16), 1447 (0.15), 3381 (−0.47), 3384 (−0.46), 3387 (−0.46), 3392 (−0.45). Here q is in the reciprocal axes of the conventional cell.", "In DFT the crystal is stable at the wavevectors that were calculated, near the volume that zero-point motion gives it, and hasn't been tested elsewhere. It is stable throughout the zone in the learned potentials PET-OMAD, PET-MAD and PET-OMat, on structures that the potentials relaxed and DFT didn't. Left out are defects, melting and other changes of phase, and any anharmonicity beyond the modes' shift with strain."], "on_the_method": {"caveats": ["The wavevectors were chosen by the learned potentials PET-OMAD and PET-MAD, which give 12.1 and 13.0 × 10⁻⁶/K for the mean coefficient, on structures that the potentials relaxed and DFT didn't. In our tests on smaller cells such a set typically missed a denser one's mean coefficient by 1%, and one time in ten by 4%.", "For the middle third (554 cm⁻¹, 58% on O) those are 0.64 and 3.3, and for the highest (1196 cm⁻¹, 41% on O) 0.35 and 0.6. In our test, a finer set of wavevectors typically moved such a parameter by under 0.1, but by up to 0.4, and a frequency by up to 6%."]}}, "run_times": {"this_calculation": ["PBEsol single point (60 atoms, 18 k-points): 20 s on 4 vCPUs (AMD EPYC).", "PBEsol single point, 193 runs: from 7 s (60 atoms, 40 k-points) to 44 s (120 atoms, 8 k-points) on 16 vCPUs, summing to 49 min.", "PBEsol relaxation (60 atoms, 18 k-points, 7 steps): 17 s on 16 vCPUs (AMD EPYC).", "The learned potential PET-OMAD, relaxation, and quasi-harmonic phonons in supercells (60-atom unit cell): 9.5 min on 16 vCPUs (AMD EPYC).", "The learned potential PET-MAD, relaxation, and quasi-harmonic phonons in supercells (60-atom unit cell): 12 min on 16 vCPUs (AMD EPYC).", "The learned potential PET-OMat, relaxation, and quasi-harmonic phonons in supercells (60-atom unit cell): 8.3 min on 16 vCPUs (AMD EPYC).", "Together these used 21 vCPU-hours."]}}